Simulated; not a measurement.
{"formula": "BiCuS2", "space_group": "Pm", "property": "spin–orbit splittings at the band edges", "method": {"name": "r²SCAN with spin–orbit coupling", "program": "dft", "known_error": "In our tests on 11 semiconductors with no atom heavier than tellurium, r²SCAN's split-off energies were typically 5% under the measured ones (in Carrier and Wei, arXiv:cond-mat/0403409), while its gaps are usually too narrow, and its spin splittings have had only one test against measurement (Sakano et al., arXiv:1205.3005)."}, "notes": ["The bands, and so the gap, were made self-consistent with spin–orbit coupling, with no atom moved.", "Coordinates of k are in the reciprocal axes of the conventional cell.", "The remaining notes are on the crystal's structure and ground state.", "The ground state's two gaps alone don't show whether spin–orbit coupling has inverted the bands.", "r²SCAN puts Cu's and Ag's filled d levels too high, so such a compound's gap is typically 0.6 to 1.1 eV too narrow, and can close."], "caution": "Some of these results are doubtful; see the notes after them.", "structure": {"cell": {"a": 3.884, "b": 4.037, "c": 5.91, "beta": 105.14}, "sites": [["Bi", "1a", 0, 0, 0], ["Cu", "1b", 0.3584, 0.5, 0.4714], ["S", "1a", 0.4314, 0, 0.656], ["S", "1b", 0.7652, 0.5, 0.2262]], "relaxed_in": "r²SCAN", "starting_structure": "a calculated one from the Alexandria database"}, "values": {"r²SCAN_gap_without_the_coupling_eV": 0.41, "r²SCAN_gap_with_the_coupling_eV": 0.37, "valence_top_at": "near k = (0.21, 0, −0.23)", "conduction_bottom_at": "near k = (0.4, 0.5, −0.16)", "valence_spin_splitting_meV": 26, "conduction_spin_splitting_meV": 10}, "measured": ["Measured on CuBiS2 (Pnma): band gap 1.65 eV (approximate value).", "Measured on CuBiS2 (Pnma): band gap 1.65 eV."], "ground_state": {"method": "r²SCAN", "program": "dft", "energy_above_hull_meV_per_atom": 55, "magnetic_order": "none"}, "notes_on_the_results": {"notes": ["In so narrow a gap the coupling may have inverted the bands, which this calculation doesn't check.", "Without the coupling, neither edge is a threefold level that lies clear of the other bands, so no split-off energy is given.", "Spins at the valence edge: the band's two branches lie 26 meV apart, with their spins along [0 1 0]. The edge is a valley away from the k-points at which time reversal makes them meet, so it has no linear coefficient. Of such points the band comes nearest to the edge at the zone-boundary point k = (0, 0, 0.5), 89 meV lower, near which its branches part by 2αk, with α of 0.46 eV Å roughly along [3 0 −2] and next to nothing across it.", "Spins at the conduction edge: the band's two branches lie 10 meV apart, with their spins along [0 1 0]. The edge is a valley away from the k-points at which time reversal makes them meet, so it has no linear coefficient. Of such points the band comes nearest to the edge at the zone-boundary point k = (0.5, 0.5, 0), 162 meV higher, near which its branches part by 2αk, with α of 1.33 eV Å along [0 1 0] and next to nothing across it.", "The remaining notes are on the crystal's structure and ground state.", "The crystal lies 55 meV per atom above another structure of this formula, a measured one (COD 9003581) in space group Pnma."]}, "run_times": {"this_property": ["r²SCAN+SOC single point with band energies (4 atoms, 200 k-points, with a search for the band edges over many further k-points): 14 s on 16 vCPUs (AMD EPYC)."]}}